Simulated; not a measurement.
{"formula": "Hf2NbIn", "space_group": "P4/mmm", "property": "optical response and colour of a metal", "method": {"name": "r²SCAN", "program": "dft", "known_error": "In our tests on 21 metals, its reflectance near 633 nm missed the measured one by 4 percentage points in the median, but by 19 to 28 in copper, TiN and AuAl₂, and in an earlier test by 38 in VN."}, "notes": ["The spectrum is that of independent particles, without local fields or spin–orbit coupling. The free electrons' damping isn't calculated, but taken as 0.1 eV. The transitions between bands are smeared by 0.1 eV, and their lifetimes, which would smooth peaks and dips, are left out.", "A reflectance is a flat surface's at normal incidence, and the colour is that of its mirror reflection in daylight. They and ε are means over polarisations. The film is free-standing and has that mean ε, and the sunlight is AM1.5G. The sphere is far smaller than the wavelength, and a value for a range is a mean over photon energy. The dip is the lowest clear local minimum from 390 to 750 nm, and its place is only rough.", "The lowest plasmon is taken as the first energy at which ε₁ rises through zero with an ε₂ under 2, or under 5 if that zero is sharp. The strongest peak of energy loss can lie far higher. Over 8 eV ε₁ often grazes zero, so the plasmon can be many eV wide, and another zero could have counted. Its energy hasn't been tested against measurement."], "values": {"unscreened_plasma_energy_of_free_electrons_eV": 4.56, "least_unscreened_plasma_energy_over_polarisations_eV": 3.24, "polarisation_of_plasmon_and_onset": "across c", "lowest_plasmon_eV": 17.01, "interband_onset_eV": null, "reflectance_percent": {"450 nm": 51, "550 nm": 45, "633 nm": 48, "650 nm": 47}, "permittivity_at_633_nm": {"ε1": 5.9, "ε2": 18}, "dip_in_reflectance": {"wavelength_nm": 520, "reflectance_percent": 45}, "interband_ε2": {"0.5 eV": 30, "0.75 eV": 27, "1 eV": 26, "1.25 eV": 20, "1.5 eV": 16, "2 eV": 18, "3 eV": 20, "5 eV": 11}, "colour_CIELAB": {"L*": 73, "a*": 4, "b*": -5, "C*": 6}, "sunlight_absorbed_by_an_opaque_piece_percent": 46, "daylight_through_a_10_nm_film_percent": 27, "width_of_hyperbolic_range_eV": 0.0, "absorption_of_a_small_sphere_in_water_um2_per_um3": {"400 to 700 nm": 11, "700 to 1350 nm": 6.1}, "mean_interband_ε2_from_800_to_2500_nm": 24}, "structure": {"cell": {"a": 3.517, "c": 6.753}, "sites": [["Hf", "2g", 0, 0, 0.231], ["Nb", "1c", 0.5, 0.5, 0], ["In", "1d", 0.5, 0.5, 0.5]], "relaxed_in": "r²SCAN", "starting_structure": "a calculated one from the Open Quantum Materials Database"}, "ground_state": {"method": "r²SCAN", "program": "dft", "energy_above_hull_meV_per_atom": 0, "magnetic_order": "none"}, "notes_on_the_results": {"notes": ["The free electrons' plasma energy is 4.56 eV (5.1 across c and 3.2 along c). The plasmon is given for light polarised across c, where the crystal conducts best. That polarisation's ε₁ first rises through zero at 1.71 eV, but with an ε₂ of 15 that is too damped to count as a plasmon. The lowest zero that is sharp, or has little loss, is the plasmon at 17.01 eV.", "Up to 8 eV, the mean ε₂ of the transitions between bands has a local peak of 22 at 2.8 eV. For light polarised across c, the ε₂ of the transitions between bands is already over 1 at 0.3 eV, the lowest energy that is looked at, so no onset is given. A clear window, in which it stays under 1 just above the plasmon, is looked for only where the plasmon lies under 5 eV.", "At 633 nm, depending on the polarisation, it reflects 44% across c and 54% along c, a contrast of 9 points by the unrounded values.", "The absorption of a small sphere of it in water has no strong, clear peak between 0.5 and 5 eV, but rises to 47 μm² per μm³ by 5 eV. The sphere's plasmon needs ε₁ near −3.5 and a small ε₂.", "From 0.89 eV to 1.70 eV, ε₁ is negative for one polarisation and positive for another, and that is the widest of several such stretches. But to count as hyperbolic it has to be larger in size than ε₂ in both, and no such range is 0.05 eV wide. Within that stretch it comes nearest at 1.28 eV, where ε is −11 + 23i across c and 12 + 14i along c."]}, "run_times": {"this_property": ["r²SCAN single point with independent-particle optics (4 atoms, 720 k-points, 40 empty bands): 9.7 min on 4 vCPUs (AMD EPYC)."]}}